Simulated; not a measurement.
{"formula": "Na2Be4(B2O5)(BO3)2", "space_group": "P1", "property": "relaxed structure and ground state", "method": {"name": "optB88-vdW", "program": "VASP 6.6.1", "in_general": "The crystal is relaxed with density functional theory in VASP, a plane-wave PAW code, using optB88-vdW, a nonlocal van der Waals functional, with spin. DFT starts from a learned potential's guess (PET-MAD or PET-OMat) where that lies near the starting structure, and from the starting structure too where the guess goes far. A few collinear magnetic orders are tried wherever a moment survives, and the relaxation keeps the starting symmetry unless such an order lowers it. All this is at 0 K, for perfectly ordered crystals, without zero-point energy, spin–orbit coupling or a Hubbard U. VASP gives the energies, forces and stresses, and our own optimiser moves the atoms and the cell, with the stress corrected for the finite cutoff."}, "structure": {"cell": {"a": 8.891, "b": 12.737, "c": 15.314, "alpha": 89.98, "beta": 89.99, "gamma": 69.48}, "sites": [["Na", "1a", 0, 0, 0], ["Na", "1a", 0.01, 0.5009, 0.6632], ["Na", "1a", 0.0208, 0.4381, 0.203], ["Na", "1a", 0.0262, 0.9565, 0.5315], ["Na", "1a", 0.1118, 0.5468, 0.8999], ["Na", "1a", 0.1208, 0.9872, 0.7617], ["Na", "1a", 0.1253, 0.4715, 0.4353], ["Na", "1a", 0.18, 0.9143, 0.2966], ["Na", "1a", 0.4731, 0.0343, 0.7953], ["Na", "1a", 0.5244, 0.4883, 0.9358], ["Na", "1a", 0.5247, 0.9704, 0.2609], ["Na", "1a", 0.5264, 0.4193, 0.4016], ["Na", "1a", 0.621, 0.0031, 0.0369], ["Na", "1a", 0.6268, 0.5156, 0.6994], ["Na", "1a", 0.6435, 0.9668, 0.5083], ["Na", "1a", 0.6499, 0.446, 0.1604], ["Be", "1a", 0.0317, 0.7982, 0.8854], ["Be", "1a", 0.034, 0.268, 0.0594], ["Be", "1a", 0.0427, 0.2767, 0.5498], ["Be", "1a", 0.0615, 0.7429, 0.3913], ["Be", "1a", 0.0959, 0.1923, 0.8877], ["Be", "1a", 0.1002, 0.6918, 0.0535], ["Be", "1a", 0.1053, 0.1539, 0.3953], ["Be", "1a", 0.1102, 0.6622, 0.5604], ["Be", "1a", 0.2864, 0.3032, 0.8042], ["Be", "1a", 0.2984, 0.7813, 0.635], ["Be", "1a", 0.307, 0.2578, 0.3074], ["Be", "1a", 0.3113, 0.7751, 0.1444], ["Be", "1a", 0.3304, 0.1855, 0.6439], ["Be", "1a", 0.332, 0.7047, 0.8073], ["Be", "1a", 0.3326, 0.1821, 0.1353], ["Be", "1a", 0.3576, 0.654, 0.3006], ["Be", "1a", 0.5317, 0.2851, 0.0607], ["Be", "1a", 0.5375, 0.7945, 0.8958], ["Be", "1a", 0.5449, 0.2569, 0.5537], ["Be", "1a", 0.5487, 0.7589, 0.3879], ["Be", "1a", 0.5876, 0.1957, 0.8937], ["Be", "1a", 0.6037, 0.6738, 0.0503], ["Be", "1a", 0.6083, 0.6814, 0.5594], ["Be", "1a", 0.6165, 0.1498, 0.3861], ["Be", "1a", 0.7888, 0.2973, 0.8097], ["Be", "1a", 0.8044, 0.7668, 0.146], ["Be", "1a", 0.8054, 0.7896, 0.6363], ["Be", "1a", 0.8139, 0.2561, 0.3045], ["Be", "1a", 0.8263, 0.7013, 0.8035], ["Be", "1a", 0.8332, 0.1694, 0.1369], ["Be", "1a", 0.8344, 0.1932, 0.6459], ["Be", "1a", 0.8529, 0.6579, 0.311], ["B", "1a", 0.0592, 0.2438, 0.7224], ["B", "1a", 0.0699, 0.7291, 0.7231], ["B", "1a", 0.0772, 0.1981, 0.2239], ["B", "1a", 0.0808, 0.7123, 0.2229], ["B", "1a", 0.3003, 0.2523, 0.9728], ["B", "1a", 0.303, 0.4871, 0.0902], ["B", "1a", 0.3092, 0.7511, 0.9746], ["B", "1a", 0.3146, 0.991, 0.9375], ["B", "1a", 0.3171, 0.4621, 0.258], ["B", "1a", 0.3189, 0.9765, 0.107], ["B", "1a", 0.3286, 0.9819, 0.6062], ["B", "1a", 0.3295, 0.2068, 0.4728], ["B", "1a", 0.3326, 0.7087, 0.4733], ["B", "1a", 0.3383, 0.9606, 0.4373], ["B", "1a", 0.3434, 0.4937, 0.7615], ["B", "1a", 0.3494, 0.4623, 0.5911], ["B", "1a", 0.5618, 0.752, 0.7229], ["B", "1a", 0.5639, 0.2352, 0.7247], ["B", "1a", 0.5724, 0.2103, 0.2224], ["B", "1a", 0.5878, 0.6968, 0.2216], ["B", "1a", 0.7973, -0.0026, 0.8484], ["B", "1a", 0.8072, 0.2411, 0.9739], ["B", "1a", 0.814, 0.7443, 0.9737], ["B", "1a", 0.8151, 0.4762, 0.5162], ["B", "1a", 0.8175, 0.2226, 0.4729], ["B", "1a", 0.8181, 0.9909, 0.6805], ["B", "1a", 0.8196, 0.4589, 0.3504], ["B", "1a", 0.8238, 0.7239, 0.4722], ["B", "1a", 0.833, 0.9667, 0.1808], ["B", "1a", 0.8376, 0.4936, 0.8467], ["B", "1a", 0.8416, 0.4743, 0.015], ["B", "1a", 0.8656, 0.951, 0.3498], ["O", "1a", 0.002, 0.7162, 0.1452], ["O", "1a", 0.0101, 0.1803, 0.3009], ["O", "1a", 0.0135, 0.694, 0.3002], ["O", "1a", 0.1845, 0.0228, 0.4151], ["O", "1a", 0.2006, 0.5314, 0.5662], ["O", "1a", 0.2052, 0.2592, 0.7216], ["O", "1a", 0.2055, 0.5631, 0.0339], ["O", "1a", 0.211, 0.7507, 0.7219], ["O", "1a", 0.2125, 0.0632, 0.8795], ["O", "1a", 0.215, 0.2257, 0.223], ["O", "1a", 0.2165, 0.2681, 0.8956], ["O", "1a", 0.2265, 0.2438, 0.0502], ["O", "1a", 0.2271, 0.7284, 0.2256], ["O", "1a", 0.2276, 0.7622, 0.896], ["O", "1a", 0.2281, 0.7603, 0.0523], ["O", "1a", 0.2418, 0.7275, 0.549], ["O", "1a", 0.2427, 0.228, 0.5493], ["O", "1a", 0.2445, 0.478, 0.175], ["O", "1a", 0.2468, 0.2128, 0.3953], ["O", "1a", 0.2464, 0.9139, 0.63], ["O", "1a", 0.2559, 0.434, 0.7946], ["O", "1a", 0.2567, 0.9813, 0.0215], ["O", "1a", 0.261, 0.6958, 0.3959], ["O", "1a", 0.2867, 0.3882, 0.3145], ["O", "1a", 0.301, 0.9009, 0.1647], ["O", "1a", 0.3543, 0.0566, 0.6622], ["O", "1a", 0.3827, 0.5706, 0.8107], ["O", "1a", 0.3946, 0.0494, 0.1294], ["O", "1a", 0.3947, 0.9715, 0.5213], ["O", "1a", 0.4054, 0.4727, 0.676], ["O", "1a", 0.4101, 0.5229, 0.2821], ["O", "1a", 0.4427, 0.8905, 0.379], ["O", "1a", 0.4471, 0.3856, 0.5354], ["O", "1a", 0.4544, 0.4178, 0.0675], ["O", "1a", 0.4612, 0.2394, 0.9746], ["O", "1a", 0.4671, 0.9261, 0.9145], ["O", "1a", 0.4725, 0.7278, 0.9718], ["O", "1a", 0.4805, 0.7558, 0.8003], ["O", "1a", 0.4854, 0.2296, 0.8023], ["O", "1a", 0.4883, 0.7063, 0.4743], ["O", "1a", 0.489, 0.2217, 0.1455], ["O", "1a", 0.4945, 0.1829, 0.4735], ["O", "1a", 0.4978, 0.2147, 0.6479], ["O", "1a", 0.4974, 0.7252, 0.6474], ["O", "1a", 0.5052, 0.187, 0.2977], ["O", "1a", 0.508, 0.6964, 0.1445], ["O", "1a", 0.513, 0.6948, 0.3001], ["O", "1a", 0.6897, 0.543, 0.0352], ["O", "1a", 0.6918, 0.0647, 0.9071], ["O", "1a", 0.7043, 0.2584, 0.7244], ["O", "1a", 0.7075, 0.7674, 0.7218], ["O", "1a", 0.7203, 0.2227, 0.2227], ["O", "1a", 0.7182, 0.2611, 0.8985], ["O", "1a", 0.7213, 0.0195, 0.382], ["O", "1a", 0.7239, 0.5542, 0.5733], ["O", "1a", 0.7307, 0.2437, 0.0526], ["O", "1a", 0.7328, 0.7544, 0.5474], ["O", "1a", 0.735, 0.2272, 0.3948], ["O", "1a", 0.7344, 0.7493, 0.8958], ["O", "1a", 0.7396, 0.2247, 0.5506], ["O", "1a", 0.7377, 0.7395, 0.0509], ["O", "1a", 0.7419, 0.6988, 0.2218], ["O", "1a", 0.7421, -0.0012, 0.7623], ["O", "1a", 0.7452, 0.7288, 0.3942], ["O", "1a", 0.7452, 0.8996, 0.1638], ["O", "1a", 0.7506, 0.4641, 0.4339], ["O", "1a", 0.7541, 0.4284, 0.8192], ["O", "1a", 0.7964, 0.3856, 0.2912], ["O", "1a", 0.809, 0.9129, 0.6222], ["O", "1a", 0.8465, 0.042, 0.1205], ["O", "1a", 0.8649, 0.5695, 0.7915], ["O", "1a", 0.8994, 0.0609, 0.6609], ["O", "1a", 0.9041, 0.4828, 0.9315], ["O", "1a", 0.9055, 0.526, 0.3297], ["O", "1a", 0.9087, 0.96, 0.2621], ["O", "1a", 0.9305, 0.3972, 0.0738], ["O", "1a", 0.9502, 0.93, 0.8707], ["O", "1a", 0.9688, 0.4092, 0.5363], ["O", "1a", 0.9694, 0.7451, 0.9726], ["O", "1a", 0.9715, 0.2165, 0.9727], ["O", "1a", 0.9759, 0.2132, 0.4728], ["O", "1a", 0.9793, 0.876, 0.4007], ["O", "1a", 0.9826, 0.242, 0.6448], ["O", "1a", 0.9871, 0.2303, 0.7996], ["O", "1a", 0.9899, 0.6888, 0.4739], ["O", "1a", 0.9949, 0.7286, 0.8018], ["O", "1a", 1, 0.7073, 0.6481], ["O", "1a", 1.0024, 0.1958, 0.1452]], "relaxed_in": "optB88-vdW", "starting_structure": "a measured one from the Crystallography Open Database", "before_relaxation": {"space_group": "P1", "cell": {"a": 8.844, "b": 12.735, "c": 15.25, "alpha": 89.93, "beta": 89.99, "gamma": 69.72}, "sites": [["Na", "1a", 0, 0, 0], ["Na", "1a", 0.0025, 0.5098, 0.6592], ["Na", "1a", 0.0174, 0.4469, 0.1992], ["Na", "1a", 0.0224, 0.9625, 0.5289], ["Na", "1a", 0.1113, 0.5504, 0.8976], ["Na", "1a", 0.1203, 0.9934, 0.7582], ["Na", "1a", 0.124, 0.4772, 0.4324], ["Na", "1a", 0.1764, 0.9208, 0.2933], ["Na", "1a", 0.472, 0.0388, 0.7917], ["Na", "1a", 0.5167, 0.4963, 0.934], ["Na", "1a", 0.5195, 0.9737, 0.256], ["Na", "1a", 0.5231, 0.4264, 0.3996], ["Na", "1a", 0.6191, 0.0129, 0.0351], ["Na", "1a", 0.6266, 0.5157, 0.694], ["Na", "1a", 0.6404, 0.9753, 0.5073], ["Na", "1a", 0.6527, 0.4481, 0.1559], ["Be", "1a", 0.0294, 0.8028, 0.8827], ["Be", "1a", 0.0321, 0.2748, 0.0568], ["Be", "1a", 0.0405, 0.2827, 0.5473], ["Be", "1a", 0.0571, 0.751, 0.3886], ["Be", "1a", 0.0942, 0.1981, 0.8851], ["Be", "1a", 0.1, 0.6957, 0.051], ["Be", "1a", 0.1042, 0.1602, 0.3929], ["Be", "1a", 0.1083, 0.6684, 0.5578], ["Be", "1a", 0.2859, 0.3081, 0.802], ["Be", "1a", 0.2971, 0.7875, 0.6321], ["Be", "1a", 0.3056, 0.2641, 0.3047], ["Be", "1a", 0.3092, 0.7814, 0.1414], ["Be", "1a", 0.3294, 0.1906, 0.6412], ["Be", "1a", 0.3289, 0.7095, 0.8042], ["Be", "1a", 0.3299, 0.1873, 0.1324], ["Be", "1a", 0.3536, 0.662, 0.2982], ["Be", "1a", 0.5298, 0.2902, 0.0581], ["Be", "1a", 0.5354, 0.7984, 0.8928], ["Be", "1a", 0.5425, 0.2648, 0.5514], ["Be", "1a", 0.5459, 0.7662, 0.3854], ["Be", "1a", 0.5873, 0.201, 0.8906], ["Be", "1a", 0.6022, 0.6788, 0.0479], ["Be", "1a", 0.6065, 0.6871, 0.557], ["Be", "1a", 0.6148, 0.1574, 0.3841], ["Be", "1a", 0.7879, 0.3041, 0.8077], ["Be", "1a", 0.8017, 0.7743, 0.1429], ["Be", "1a", 0.8032, 0.7953, 0.6339], ["Be", "1a", 0.8116, 0.2641, 0.302], ["Be", "1a", 0.8241, 0.706, 0.8007], ["Be", "1a", 0.8313, 0.1758, 0.1346], ["Be", "1a", 0.8325, 0.1986, 0.643], ["Be", "1a", 0.8495, 0.6652, 0.3087], ["B", "1a", 0.0581, 0.2491, 0.7201], ["B", "1a", 0.0668, 0.736, 0.7201], ["B", "1a", 0.0751, 0.2052, 0.2217], ["B", "1a", 0.0776, 0.719, 0.2201], ["B", "1a", 0.2983, 0.2576, 0.9704], ["B", "1a", 0.3018, 0.4925, 0.0885], ["B", "1a", 0.3069, 0.7564, 0.9718], ["B", "1a", 0.3118, 0.9954, 0.9335], ["B", "1a", 0.3141, 0.4692, 0.2566], ["B", "1a", 0.3169, 0.982, 0.1032], ["B", "1a", 0.3259, 0.9886, 0.6025], ["B", "1a", 0.3265, 0.2142, 0.4708], ["B", "1a", 0.3291, 0.7163, 0.4704], ["B", "1a", 0.3363, 0.9676, 0.4331], ["B", "1a", 0.3386, 0.4991, 0.7599], ["B", "1a", 0.3451, 0.4696, 0.5889], ["B", "1a", 0.56, 0.7553, 0.7199], ["B", "1a", 0.5625, 0.241, 0.722], ["B", "1a", 0.5708, 0.2164, 0.22], ["B", "1a", 0.585, 0.7037, 0.2192], ["B", "1a", 0.7959, 0.003, 0.8471], ["B", "1a", 0.8056, 0.2468, 0.9714], ["B", "1a", 0.8122, 0.749, 0.9709], ["B", "1a", 0.8126, 0.482, 0.5125], ["B", "1a", 0.8151, 0.2298, 0.4704], ["B", "1a", 0.8161, 0.9964, 0.678], ["B", "1a", 0.8167, 0.4661, 0.3471], ["B", "1a", 0.8209, 0.7303, 0.4698], ["B", "1a", 0.83, 0.973, 0.179], ["B", "1a", 0.8353, 0.499, 0.8435], ["B", "1a", 0.8389, 0.4804, 0.0116], ["B", "1a", 0.8614, 0.9582, 0.3486], ["O", "1a", 0, 0.7215, 0.1423], ["O", "1a", 0.0072, 0.1879, 0.2985], ["O", "1a", 0.0105, 0.701, 0.2976], ["O", "1a", 0.1843, 0.0297, 0.4107], ["O", "1a", 0.1979, 0.5389, 0.5634], ["O", "1a", 0.2043, 0.2634, 0.7195], ["O", "1a", 0.2068, 0.5687, 0.0318], ["O", "1a", 0.2081, 0.7584, 0.719], ["O", "1a", 0.2094, 0.0693, 0.8768], ["O", "1a", 0.2144, 0.2308, 0.2205], ["O", "1a", 0.2153, 0.273, 0.893], ["O", "1a", 0.2244, 0.2505, 0.0481], ["O", "1a", 0.2242, 0.735, 0.2226], ["O", "1a", 0.2254, 0.768, 0.8933], ["O", "1a", 0.2256, 0.7662, 0.0497], ["O", "1a", 0.2391, 0.735, 0.5465], ["O", "1a", 0.2398, 0.2351, 0.5467], ["O", "1a", 0.2416, 0.4859, 0.1728], ["O", "1a", 0.2447, 0.2201, 0.3927], ["O", "1a", 0.2468, 0.9201, 0.6258], ["O", "1a", 0.2545, 0.4376, 0.7924], ["O", "1a", 0.2555, 0.9848, 0.0178], ["O", "1a", 0.2571, 0.7049, 0.3931], ["O", "1a", 0.285, 0.3937, 0.311], ["O", "1a", 0.2996, 0.9064, 0.1613], ["O", "1a", 0.3532, 0.0625, 0.658], ["O", "1a", 0.3751, 0.5769, 0.8082], ["O", "1a", 0.3909, 0.0552, 0.1254], ["O", "1a", 0.3922, 0.9803, 0.5174], ["O", "1a", 0.4007, 0.4792, 0.6742], ["O", "1a", 0.4037, 0.5311, 0.2819], ["O", "1a", 0.4402, 0.8964, 0.3763], ["O", "1a", 0.4438, 0.3934, 0.5339], ["O", "1a", 0.452, 0.4222, 0.0659], ["O", "1a", 0.46, 0.2443, 0.972], ["O", "1a", 0.4625, 0.9301, 0.9092], ["O", "1a", 0.4704, 0.7326, 0.9692], ["O", "1a", 0.4804, 0.7574, 0.7976], ["O", "1a", 0.4844, 0.235, 0.7996], ["O", "1a", 0.4855, 0.713, 0.4713], ["O", "1a", 0.4882, 0.2256, 0.1429], ["O", "1a", 0.4914, 0.1917, 0.4707], ["O", "1a", 0.4961, 0.2211, 0.645], ["O", "1a", 0.4957, 0.7302, 0.6441], ["O", "1a", 0.5042, 0.1928, 0.2956], ["O", "1a", 0.5056, 0.7025, 0.1416], ["O", "1a", 0.51, 0.7018, 0.2974], ["O", "1a", 0.6881, 0.5491, 0.0326], ["O", "1a", 0.69, 0.071, 0.9044], ["O", "1a", 0.7025, 0.2645, 0.7218], ["O", "1a", 0.7059, 0.7716, 0.7191], ["O", "1a", 0.7174, 0.2304, 0.22], ["O", "1a", 0.7169, 0.267, 0.8955], ["O", "1a", 0.72, 0.0286, 0.382], ["O", "1a", 0.722, 0.5607, 0.5693], ["O", "1a", 0.7288, 0.2491, 0.05], ["O", "1a", 0.7309, 0.7604, 0.5451], ["O", "1a", 0.7321, 0.2351, 0.3921], ["O", "1a", 0.7324, 0.755, 0.8931], ["O", "1a", 0.7364, 0.2334, 0.5482], ["O", "1a", 0.7355, 0.7455, 0.0484], ["O", "1a", 0.7384, 0.7074, 0.2192], ["O", "1a", 0.7413, 0.0055, 0.7604], ["O", "1a", 0.7425, 0.7351, 0.3914], ["O", "1a", 0.745, 0.9058, 0.1601], ["O", "1a", 0.7489, 0.4701, 0.4306], ["O", "1a", 0.753, 0.4337, 0.8154], ["O", "1a", 0.7941, 0.3926, 0.2882], ["O", "1a", 0.806, 0.9188, 0.6212], ["O", "1a", 0.8453, 0.0487, 0.1197], ["O", "1a", 0.8631, 0.5754, 0.7892], ["O", "1a", 0.8957, 0.0671, 0.6572], ["O", "1a", 0.9011, 0.4884, 0.9285], ["O", "1a", 0.9014, 0.5335, 0.3259], ["O", "1a", 0.903, 0.9671, 0.2608], ["O", "1a", 0.9279, 0.4038, 0.0701], ["O", "1a", 0.9465, 0.9344, 0.8699], ["O", "1a", 0.9655, 0.4145, 0.534], ["O", "1a", 0.9684, 0.7486, 0.9699], ["O", "1a", 0.9691, 0.2234, 0.9701], ["O", "1a", 0.9747, 0.2181, 0.4702], ["O", "1a", 0.9746, 0.883, 0.3982], ["O", "1a", 0.9812, 0.247, 0.6426], ["O", "1a", 0.9853, 0.236, 0.7972], ["O", "1a", 0.9874, 0.6957, 0.471], ["O", "1a", 0.9923, 0.7348, 0.799], ["O", "1a", 0.9978, 0.714, 0.645], ["O", "1a", 0.9995, 0.2037, 0.1427]]}}, "values": {"volume_Å3_per_atom": 9.67, "density_g_per_cm3": 2.46, "formation_energy_eV_per_atom": -2.738, "band_gap_eV": 5.0, "least_direct_gap_eV": 5.0, "magnetic_order": "none"}, "measured": ["The calculation began from the structure of COD 4121298 (Journal of the American Chemical Society, 2013, doi:10.1021/ja410543w)."], "notes_on_the_results": {"notes": ["Relaxed Na₂Be₄(B₂O₅)(BO₃)₂: space group P1, 168 atoms in the primitive cell, 9.67 Å³ per atom, 2.46 g/cm³", "Neighbours: Na1 has 7 O (3 at 2.23 to 2.28 and 4 at 2.71 to 3.12 Å) and 2 Be at 3.00 and 3.04 Å [3 more O at 3.29 to 3.38 Å]. Na2 has 7 O at 2.34 to 3.09 Å and 1 Be at 2.96 Å [2 more O at 3.40 to 3.41 Å]. Na3 has 6 O (3 at 2.26 to 2.30 and 3 at 2.67 to 2.80 Å) [1 more O at 3.27 Å]. Na4 and Na13 have 6 O at 2.30 to 3.00 Å [more O from 3.10 Å]. Na5 has 7 O (3 at 2.24 to 2.32 and 4 at 2.64 to 2.88 Å) [2 more O at 3.25 to 3.34 Å]. Na6 has 7 O (4 at 2.33 to 2.53 and 3 at 2.90 to 2.96 Å) [2 more O at 3.32 to 3.38 Å]. Na7 has 7 O (5 at 2.33 to 2.67 and 2 at 3.09 to 3.15 Å) and 1 Be at 3.06 Å [3 more O at 3.36 to 3.39 Å]. Na8 has 6 O at 2.27 to 2.58 Å [1 more O at 3.03 Å]. Na9 and Na12 have 6 O at 2.26 to 2.84 Å [more O from 3.22 Å]. Na10 has 7 O at 2.33 to 3.05 Å [1 more O at 3.35 Å]. Na11 has 6 O (3 at 2.31 to 2.37 and 3 at 2.76 to 2.85 Å) [2 more O at 3.37 Å]. Na14 has 7 O (3 at 2.24 to 2.25 and 4 at 2.63 to 3.12 Å) and 2 Be at 2.97 and 3.14 Å [1 more O at 3.26 Å]. Na15 has 5 O (3 at 2.20 to 2.24 and 2 at 2.61 to 2.66 Å) [1 more O at 3.05 Å]. Na16 has 8 O (3 at 2.37 and 5 at 2.70 to 3.00 Å) [1 more O at 3.49 Å]. Be1 to Be32 have 4 O at 1.58 to 1.70 Å [BeO₄ tetrahedron, angles 104 to 118°]. B1 to B32 have 3 O at 1.36 to 1.42 Å. O1 to O3, O11, O12, O14, O17, O23, O38, O40, O41, O43, O47, O51, O59 to O62, O64, O81, O83 and O88 have 1 B at 1.37 to 1.39 Å and 2 Be at 1.62 to 1.68 Å. O4, O21, O25, O31, O36, O54, O55, O67, O69, O70 and O76 have 1 B at 1.36 to 1.37 Å, 1 Be at 1.59 to 1.60 Å and 2 Na (1 at 2.23 to 2.30 and 1 at 2.57 to 2.87 Å). O5, O9, O20, O28, O32, O34, O48, O65, O72, O74, O77, O78 and O82 have 1 B at 1.36 to 1.37 Å, 1 Be at 1.58 to 1.61 Å and 2 Na at 2.28 to 2.58 Å. O6, O8, O15, O16, O19, O35, O37, O46, O50, O52, O53, O56 and O84 have 1 B at 1.37 to 1.38 Å, 2 Be at 1.63 to 1.68 Å and 1 Na at 2.85 to 3.15 Å. O7 and O26 have 1 B at 1.36 Å, 1 Be at 1.60 to 1.61 Å and 2 Na (1 at 2.25 to 2.27 and 1 at 2.95 to 3.05 Å). O10, O13, O39, O42, O44, O45, O57, O58, O79, O80 and O85 to O87 have 1 B at 1.38 to 1.39 Å, 2 Be at 1.63 to 1.70 Å and 1 Na at 2.50 to 2.76 Å. O18, O22, O29, O30, O63, O66, O73 and O75 have 2 B at 1.40 to 1.42 Å (129 to 138° apart) and 1 Na at 2.20 to 2.34 Å. O24, O27, O49, O68 and O71 have 1 B at 1.36 to 1.38 Å, 1 Be at 1.60 to 1.61 Å and 3 Na (1 at 2.30 to 2.37 and 2 at 2.65 to 2.94 Å). O33 has 1 B at 1.36 Å, 1 Be at 1.59 Å and 1 Na at 2.26 Å. The shortest Be–Be distance is 2.75 Å, Na–B 2.75 Å, Na–Be 2.91 Å and Na–Na 3.33 Å.", "DFT ends in this structure both from the starting structure and from a learned potential's guess.", "Formation energy: −2.738 eV per atom, from bcc Na (space group Im-3m), hcp Be (space group P6_3/mmc), α-rhombohedral B (space group R-3m) and O₂ molecules.", "Magnetism: no moments survive from a start with parallel spins.", "Band gap (optB88-vdW): 5.00 eV, direct, at Γ."]}, "run_times": {"this_calculation": ["The learned potential PET-MAD, first guess at the structure, which DFT may not use (168 atoms): 5.6 min on 4 vCPUs (AMD EPYC).", "VASP, optB88-vdW single point, 3 runs (168 atoms): from 35 min (4 k-points, spin-polarised, light settings) to 61 min (12 k-points) on 32 vCPUs (AMD EPYC), summing to 2.2 h.", "The learned potential PET-OMat, finite-difference Hessian to precondition DFT's relaxation, 2 runs (168 atoms): 4.9 min each on 4 vCPUs (Intel Xeon).", "VASP, optB88-vdW relaxation, 2 runs (168 atoms, 4 k-points): 2.2 h (5 steps) and 2.6 h (7 steps) on 32 vCPUs.", "VASP, optB88-vdW single point with band energies (168 atoms, 8 k-points, bands at 59 k-points): 5.8 h on 32 vCPUs (AMD EPYC).", "Together these used 413 vCPU-hours."]}}